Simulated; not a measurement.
{"formula": "RbBeScS3", "space_group": "Cmcm", "property": "relaxed structure and formation energy", "method": {"name": "r²SCAN", "program": "dft", "known_error": "On compounds other than oxides and halides in our tests, it missed measured formation enthalpies by 0.06 eV per atom and volumes by 1.6% on average. Its competing phases and elements may have used any of our builds. Put on one zero, their energies agreed within 0.13 meV per atom in nine of ten, but about one magnetic run in fifty ended in another state."}, "notes": ["A learned potential took the relaxation's first steps, and DFT finished it. No distortion of lower symmetry was looked for, except any that an order of spins or orbitals brings, so the crystal may be unstable against one.", "The hull is built from a list of measured and predicted phases of these elements, in the same method. Most of those were relaxed by a learned potential and then loosely by DFT, which in a few left the potential's cell as it was.", "In our tests the cohesive energies of 22 transition metals missed by 0.4 eV per atom on average, and a compound carries its elements' errors in proportion.", "A label such as S1 counts that element's sites, in the structure's order.", "Our list of phases has no other structure of this formula, so none was compared.", "The gap in r²SCAN is typically 20 to 30% too narrow, by our tests."], "structure": {"cell": {"a": 3.707, "b": 14.675, "c": 9.888}, "sites": [["Rb", "4c", 0, 0.2611, 0.25], ["Be", "4c", 0, 0.5382, 0.25], ["Sc", "4a", 0, 0, 0], ["S", "4c", 0, 0.9511, 0.25], ["S", "8f", 0, 0.388, 0.5698]], "relaxed_in": "r²SCAN", "before_relaxation": {"source": "a calculated one from the Open Quantum Materials Database", "space_group": "Cmcm", "cell": {"a": 3.702, "b": 14.767, "c": 9.918}, "sites": [["Rb", "4c", 0, 0.26, 0.25], ["Be", "4c", 0, 0.536, 0.25], ["Sc", "4a", 0, 0, 0], ["S", "4c", 0, 0.9498, 0.25], ["S", "8f", 0, 0.3888, 0.571]]}}, "values": {"formation_energy_eV_per_atom": -1.752, "energy_above_hull_meV_per_atom": 0, "cohesive_energy_eV_per_atom": 4.66, "band_gap_eV": 2.43, "gap_is_direct": false, "least_direct_gap_eV": 2.49, "density_g_per_cm3": 2.91, "volume_Å3_per_atom": 22.41, "magnetic_order": "none", "dimensions_of_bonding": 3, "is_polar": false, "nearest_neighbours_Å": {"Be–S": 2.09, "Sc–S": 2.57, "Rb–S": 3.35}, "neighbours": {"Rb": "8 S (2 at 3.35, 4 at 3.38 and 2 at 3.67 Å)", "Be": "4 S (2 at 2.09 and 2 at 2.25 Å) [BeS₄ tetrahedron, angles 107 to 117°]", "Sc": "6 S at 2.57 Å [ScS₆ octahedron, angles 85 to 95°]", "S1": "2 Be at 2.25 Å (111° apart), 2 Sc at 2.57 Å and 2 Rb at 3.35 Å", "S2": "1 Be at 2.09 Å, 2 Sc at 2.57 Å and 3 Rb (2 at 3.38 and 1 at 3.67 Å)"}, "shortest_distances_of_other_pairs_Å": {"Be–Sc": 3.14, "Rb–Rb": 3.71, "Be–Be": 3.71, "Sc–Sc": 3.71, "Rb–Be": 3.76}, "lowest_mixture_of_other_formulas": [{"formula": "RbScS2", "space_group": "R-3m", "share_of_atoms": 0.667, "formation_energy_eV_per_atom": -1.994}, {"formula": "BeS", "space_group": "F-43m", "share_of_atoms": 0.333, "formation_energy_eV_per_atom": -1.222, "structure_is_from": "the Materials Project"}], "energy_above_that_mixture_meV_per_atom": -15}, "notes_on_the_results": {"notes": ["Through its 4 S, Be shares edges with 4 Sc, and corners with 2 Be (Be–S–Be 111°). Through its 6 S, Sc shares edges with 4 Be and 2 Sc, and corners with 2 Sc (Sc–S–Sc 148°). That count leaves out Rb.", "The formation energy is relative to bcc Rb, hcp Be, hcp Sc (ferromagnetic in r²SCAN, unlike the real metal; the moments lower that metal by about 40 meV per Sc atom) and orthorhombic S₈.", "The relaxed crystal is itself among the listed phases, one from OQMD.", "No moments survive from a start with parallel spins.", "The band gap is indirect, from Γ to the zone-boundary point k = (0, 1, 0). The least direct gap lies at the zone-boundary point k = (0, 1, 0). Here k is in the reciprocal axes of the conventional cell."]}, "run_times": {"relaxation_and_ground_state": ["The learned potential PET-MAD, first guess at the structure, which DFT may not use (12 atoms): 12 s on 4 vCPUs (AMD EPYC).", "r²SCAN single point, 2 runs (12 atoms): 12 s (144 k-points) and 13 s (48 k-points, spin-polarised) on 4 vCPUs.", "r²SCAN relaxation (12 atoms, 48 k-points, 5 steps): 11 s on 4 vCPUs (AMD EPYC).", "r²SCAN single point with band energies (12 atoms, 48 k-points, bands at 69 k-points): 11 s on 16 vCPUs (Intel Xeon).", "r²SCAN single point with band energies (12 atoms, 48 k-points, bands at 8 k-points): 9 s on 4 vCPUs (Intel Xeon).", "Together these used 6.7 vCPU-minutes."]}}